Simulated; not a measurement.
{"formula": "SrGa3(BO3)4", "space_group": "R32", "property": "Bader charges", "method": {"name": "r²SCAN, with Bader's analysis of the density", "program": "our DFT code", "known_error": "In our tests on over 100 crystals, our DFT code's and VASP's mean charges of an element differed by 0.01 e in the median, and by about 0.3 e at most, in perchlorates, where our DFT code's match a calculation with all the electrons."}, "notes": ["A Bader charge is not an oxidation state: in a salt it's usually smaller, and in an alloy it also counts how the atoms share the space.", "Our own script averages the atoms' charges, and gives any maximum of the density on a bond between two like atoms of a non-metal or metalloid to those atoms.", "Electrons between the atoms, as in an electride, count as an atom's unless the density has a maximum there.", "The remaining notes are on the crystal's structure and ground state.", "Without a U, r²SCAN can turn an insulating oxide or halide with moments into a metal.", "r²SCAN can give a metal moments that are too large, or that the real one lacks, and can choose the wrong order."], "caution": "The crystal's structure or ground state is in some doubt; see the notes after the results.", "values": {"mean_charges_e": {"Sr": 1.66, "Ga": 2.09, "B": 2.43, "O": -1.47}, "mean_basin_volumes_Å3": {"Sr": 15.4, "Ga": 6.9, "B": 1.5, "O": 13.1}}, "structure": {"cell": {"a": 9.497, "c": 7.665}, "sites": [["Sr", "3a", 0, 0, 0], ["Ga", "9d", 0.5547, 0, 0], ["B", "3b", 0, 0, 0.5], ["B", "9e", 0.442, 0, 0.5], ["O", "9e", 0.5889, 0, 0.5], ["O", "9e", 0.855, 0, 0.5], ["O", "18f", 0.0302, 0.2204, 0.1944]], "relaxed_in": "r²SCAN", "starting_structure": "a calculated one from the Alexandria database"}, "ground_state": {"method": "r²SCAN", "program": "our DFT code", "energy_above_hull_meV_per_atom": 84, "magnetic_order": "ferromagnetic", "kind_of_order_is_decided_in_this_method": false}, "notes_on_the_results": {"notes": ["The remaining notes are on the crystal's structure and ground state.", "The magnetic order is undecided, since a rougher run with opposed spins, which are slight within the atomic spheres, ended near or below parallel spins and wasn't followed up.", "The ground state's Fermi level lies about 0.2 eV below a gap of about 5.2 eV, with 1 hole between them for every 20 atoms. A functional without exact exchange, or a high symmetry, can spread out a carrier that the real crystal traps."]}, "run_times": {"this_property": ["Our DFT code, r²SCAN single point with Bader charges (20 atoms, 8×8×8 k-mesh, spin-polarised): 57 s on 16 vCPUs (AMD EPYC)."]}}